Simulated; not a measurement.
{"formula": "MnCoRhGa", "space_group": "F-43m", "property": "surface energy and work function", "of": {"face": "(1 1 1)", "terminations": ["half a plane of Co, with Mn at 0.85 Å beneath it as cut", "half a plane of Co, with Ga at 0.85 Å beneath it as cut"]}, "method": {"name": "r²SCAN on a slab", "program": "dft", "known_error": "In our r²SCAN tests on four faces of Fe and Ni, work functions were 0.25 to 1.0 eV too low, and Fe's mean surface energy matched measurement; other magnets' are untested."}, "notes": ["The slab was started in the crystal's magnetic order, and no other was tried at the face.", "The surface stress is rough: in our test on one face of a metal, it went from 0.8 to 1.9 N/m with the mesh and the thickness.", "The moments are sizes, for each element's outermost atoms, however deep those lie. Each is within a sphere whose radius is about 0.4 of its atom's shortest bond, so a change in that bond at the face changes the value by that alone.", "The cut leaves half of one plane on each side, and a face that ends in a whole plane can have very different values.", "The slab's two sides differ, so its energy and stress are their means, and any pair of numbers is in the order of the terminations.", "The slab is bare and stoichiometric. A learned potential (PET-OMat) chose its cut and starting positions, from which r²SCAN relaxed it, with its middle held. A reconstruction may have been missed, and no other thickness was tried.", "The remaining notes are on the crystal's structure and ground state.", "r²SCAN puts the magnetic metals Cr, Fe and Co too low in energy beside many of their compounds, so one that has been made can seem unstable, most of all where that element is among its competing phases.", "r²SCAN can give a metal moments that are too large, or that the real one lacks, and can choose the wrong order."], "caution": "The crystal's structure or ground state is in some doubt; see the notes after the results.", "values": {"mean_surface_energy_J_per_m2": 2.1, "work_function_eV": [4.01, 4.33], "mean_tensile_surface_stress_averaged_over_directions_N_per_m": 1.5, "outer_atoms_move_out_from_slab_middle_A": [{"Co": -0.24}, {"Co": -0.31}], "moment_within_spheres_of_topmost_atoms_μB": [{"Co": 1.87, "Mn": 4.04}, {"Co": 1.87, "Mn": 3.56}], "their_moment_within_spheres_in_the_crystal_μB": [{"Co": 1.47, "Mn": 3.67}, {"Co": 1.47, "Mn": 3.67}]}, "structure": {"cell": {"a": 5.927}, "sites": [["Mn", "4a", 0, 0, 0], ["Co", "4c", 0.25, 0.25, 0.25], ["Rh", "4d", 0.75, 0.75, 0.75], ["Ga", "4b", 0.5, 0.5, 0.5]], "relaxed_in": "r²SCAN", "starting_structure": "a calculated one from the Materials Cloud three-dimensional crystals database, as copied in the data set Massive Atomic Diversity", "slab": {"atoms": 32, "thickness_A": 13.8, "surface_cell": {"a": 4.18, "b": 7.24, "gamma": 90.0}}}, "ground_state": {"method": "r²SCAN", "program": "dft", "energy_above_hull_meV_per_atom": 42, "magnetic_order": "antiferromagnetic"}, "notes_on_the_results": {"notes": ["The cut breaks 19.8 Co–Rh (2.94 to 2.99 Å), 19.8 Mn–Ga (2.95 Å), 13.2 Co–Ga (2.56 to 2.59 Å), 13.2 Mn–Co (2.56 to 2.58 Å), 6.6 Mn–Rh (2.53 Å) and 6.6 Rh–Ga (2.60 Å) bonds per nm², for the two new faces together.", "Another cut of this face gives 2.05 J/m², as the mean of its two sides.", "The remaining notes are on the crystal's structure and ground state.", "In its magnetic order, a distortion strains the crystal by up to 0.5% and shifts atoms by up to 0.03 Å, which is averaged out in the structure that is given."]}, "run_times": {"this_property": ["The learned potential PET-OMat, first guess at the structure, which DFT may not use (8 atoms): 7 s on 4 vCPUs (AMD EPYC).", "The learned potential PET-OMat, screening and relaxations of candidate slabs, 3 runs (at most 96 atoms): from 32 s (1 face) to 65 s (7 faces) on 16 vCPUs (AMD EPYC), summing to 2.2 min.", "r²SCAN relaxation in a fixed cell, 4 runs (spin-polarised, cell with vacuum): from 29 s (16 atoms, 81 k-points, 5 steps) to 2.2 min (32 atoms, 45 k-points, 5 steps) on 16 vCPUs (AMD EPYC), summing to 6.2 min.", "r²SCAN single point, 8 runs (spin-polarised): from 37 s (16 atoms, 169 k-points, cell with vacuum) to 4.4 min (32 atoms, 104 k-points, cell with vacuum) on 16 vCPUs (AMD EPYC), summing to 14 min.", "Together these used 6.1 vCPU-hours.", "These runs were for 4 cuts of its faces together."]}}